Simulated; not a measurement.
{"material": "amorphous Sn₅₇Al₃₅Zn₈ oxide", "nominal_atomic_percent": {"Al": 12.75, "O": 63.57, "Sn": 20.77, "Zn": 2.91}, "how_its_cells_were_made": "The learned potential PET-MAD-S 1.6 cooled 6 melts of about 99 atoms (starting temperature 3400 to 3600 K) at 75 to 78 K/ps, with its pressure corrected to DFT's, to 45% of their starting temperature, and then to 300 K in a few ps. VASP, in r²SCAN+rVV10 without spin, then relaxed each glass's atoms and volume at 0 K. Springs kept the hot anions from pairing. So fast a quench leaves more disorder than a real glass has, and the composition may really crystallise or unmix.", "cell": "Number 6 of 6. One cell's values scatter about the glass's.", "atoms_in_the_cell": {"Al": 14, "O": 65, "Sn": 21, "Zn": 2}, "structure": {"method": "A learned potential's quench, last relaxed in r²SCAN+rVV10 by our DFT code.", "cubic_cell_side_angstrom": 10.764, "positions_angstrom": {"Al": [[0.18, 3.96, 9.79], [5.07, 3.66, 8.86], [0.16, 2.85, 6.96], [8.96, 5.05, 5.86], [8.71, 0.54, 6.37], [7.03, 9.13, 8.35], [7.64, 10.71, 10.6], [1.84, 5.48, 7.4], [5.02, 8.91, 0.13], [2.61, 1.97, 3.49], [7.34, 5.83, 8.7], [10.69, 0.51, 1.15], [1.27, 10.55, 7.21], [8.09, 2.87, 7.89]], "O": [[4.82, 3.76, 7.07], [0.59, 4.14, 8.07], [2.38, 4.14, 6.22], [3.36, 8.32, 4.3], [5.3, 6.16, 2.54], [10.08, 7.74, 8.13], [9.05, 0.96, 4.63], [9.32, 3.16, 9.6], [9.03, 3.73, 1.66], [0.55, 10.44, 8.82], [0.79, 6.19, 6.04], [0.14, 5.52, 0.04], [1.6, 0.55, 0.55], [6.59, 9.72, 0.93], [1.65, 8.92, 6.57], [1.42, 1.58, 6.83], [10.69, 9.9, 2.28], [5.28, 3.87, 4.47], [5.33, 8.86, 5.96], [8.28, 4.31, 4.4], [9.5, 1.89, 7.37], [10.62, 5.92, 3.06], [2.95, 10.44, 8.15], [5.67, 5.34, 9.17], [2.99, 5.62, 4.08], [10.42, 10.41, 6.25], [7.85, 9.67, 6.75], [4.12, 0.26, 10.55], [6.94, 0.28, 8.92], [8.14, 4.66, 7.42], [6.15, 6.13, 5.19], [3.29, 5.88, 0.99], [1.73, 7.56, 1.93], [7.1, 7.36, 7.81], [1.42, 3.24, 3.44], [4.82, 0.92, 6.68], [8.91, 6.83, 5.68], [3.73, 1.98, 2.06], [7.34, 1.91, 6.39], [8.07, 8.99, 9.76], [10.46, 8.68, 4.42], [1.4, 3.08, 10.59], [6.37, 4.14, 1.37], [6.73, 2.96, 9.05], [5.53, 0.45, 3.73], [3.82, 2.18, 8.76], [3.44, 6.41, 6.88], [4.37, 3.67, 10.53], [6.94, 8.59, 3.79], [5.98, 7.31, 0.25], [2.13, 6.03, 8.99], [7.17, 1.48, 0.7], [8.07, 5.43, 10.34], [6.95, 2.44, 3.34], [3.31, 8.37, 10.52], [10.37, 3.87, 5.57], [3.7, 2.12, 4.85], [7.84, 6.2, 2.54], [1.87, 0.46, 4.01], [5.36, 9.14, 9.05], [9.21, 7.77, 1.27], [9.44, 0.05, 0.0], [0.75, 8.52, 10.56], [4.65, 8.68, 2.06], [10.3, 1.54, 2.51]], "Sn": [[3.49, 7.04, 2.73], [9.97, 9.14, 9.52], [5.8, 1.94, 5.09], [7.74, 3.29, 0.07], [9.33, 5.67, 1.25], [0.01, 10.75, 4.14], [1.14, 4.86, 4.45], [2.23, 9.96, 10.0], [4.36, 5.2, 5.67], [10.71, 7.95, 2.62], [3.28, 2.34, 6.77], [10.64, 8.0, 6.29], [5.01, 9.38, 4.0], [3.05, 2.16, 0.17], [4.9, 0.31, 8.6], [8.93, 2.62, 3.42], [1.85, 6.8, 10.7], [6.6, 4.83, 3.36], [5.16, 5.45, 0.42], [7.06, 7.94, 1.86], [7.11, 7.82, 5.8]], "Zn": [[3.44, 8.24, 6.36], [5.7, 1.51, 2.0]]}}, "density": {"method": "The volume that VASP's r²SCAN+rVV10 gave after the learned potential's quench.", "known_error": "It was 4% from the measured density (root mean square) in 45 oxide glasses and dense films.", "g_per_cm3": 5.38}, "thermal_conductivity": {"method": "Calculated by the harmonic theory of Allen and Feldman, in r²SCAN+rVV10 without spin, by our plane-wave PAW DFT code. That relaxed the cell's atoms again at its volume, to 0.003 eV/Å, and found its force constants by perturbation theory, at 500 eV and Γ. They were interpolated to 4×4×4 wavevectors, with the long-ranged forces of the Born charges. A mode's diffusivity sums its couplings to the others by the heat flux, and we gave that sum's delta function a Gaussian's standard deviation of 1.2 meV, which is four spacings of the lower half of the modes. The modes have Bose–Einstein statistics, and the structure is frozen at every temperature. Anharmonicity, the long free paths of sound waves, any electrons' heat and a film's interfaces are left out.", "known_error": "It usually reads low, and it failed its check on films. For about 55 bulk oxide glasses at room temperature, it gave a median 0.8 of the measured value, and 0.65 to 1.1 for eight in ten. About a quarter of those were measured as diffusivities, which we multiplied by our own heat capacities. For 19 oxide and nitride films the median was 0.8 too, but that range was 0.5 to 1.6, and it predicted the changes between one laboratory's films no better than assuming none. In–Zn and In–Ga–Zn oxides read 0.45 to 0.75, and no oxide of Hf or Zr could be checked. Other temperatures are nearly unchecked, and the cold values can be much lower still, as Si₃N₄'s was at 100 K.", "at_300_k_w_per_m_k": 0.827, "along_x_y_and_z_at_300_k_w_per_m_k": [0.831, 0.829, 0.822], "by_temperature_w_per_m_k": {"100 K": 0.392, "150 K": 0.555, "200 K": 0.676, "250 K": 0.764, "300 K": 0.827, "400 K": 0.908, "500 K": 0.954, "600 K": 0.981}}, "dielectric_response": {"method": "Perturbation theory in r²SCAN+rVV10 by our DFT code, on a shifted 2×2×2 mesh, with the ions' part from the harmonic modes at Γ. One soft mode can dominate that part in a cell.", "known_error": "These weren't themselves checked against measurements. In 356 oxide cells both constants were a median 2% above those of a method in VASP, whose static constant erred by about 25% against measured oxides. That one was 1.6 to 1.8 times too high for five of nine films with much La or Zr, and only 0.4 to 0.6 of the four highest measured constants, those of Nb₂O₅, SrTa₂O₆, LaLuO₃ and a bismuth borate.", "electronic_dielectric_constant": 3.66, "static_dielectric_constant": 12.9, "mean_born_charges_e": {"Al": 2.96, "O": -1.98, "Sn": 3.94, "Zn": 2.21}}, "run_times": ["r²SCAN+rVV10 relaxation, perturbation theory with a field and Allen–Feldman sums in our DFT code (102 atoms): 603 s on 16 vCPUs (AMD EPYC)."]}